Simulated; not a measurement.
{"formula": "YNiCu4", "space_group": "P-6m2", "property": "surface energy and work function", "of": {"face": "(0 0 0 1)", "terminations": ["YNiCu, with 3 Cu at 2.01 Å beneath it as cut", "3 Cu, with YNiCu at 2.01 Å beneath it as cut"]}, "method": {"name": "r²SCAN on a slab", "program": "dft", "known_error": "In our r²SCAN tests, work functions were 0.2 eV too low on average and up to 0.7 (37 faces of 16 crystals), and five elements' mean surface energies within 21% of measurement; compounds' are untested."}, "notes": ["The slab has no spin, so any moment that Ni would take up at the face is left out.", "The surface stress is rough: in our test on one face of a metal, it went from 0.8 to 1.9 N/m with the mesh and the thickness.", "The cut breaks 28.3 Y–Cu (3.19 Å), 14.1 Cu–Cu (2.47 Å) and 14.1 Ni–Cu (2.46 Å) bonds per nm², for the two new faces together.", "The slab's two sides differ, so its energy and stress are their means, and any pair of numbers is in the order of the terminations.", "The slab is bare and stoichiometric. A learned potential (PET-OMat) chose its cut and starting positions, from which r²SCAN relaxed it, with its middle held. A reconstruction may have been missed, and no other thickness was tried."], "structure": {"cell": {"a": 4.948, "c": 4.016}, "sites": [["Y", "1a", 0, 0, 0], ["Ni", "1c", "1/3", "2/3", 0], ["Cu", "1e", "2/3", "1/3", 0], ["Cu", "3k", 0.4991, 0.5009, 0.5]], "relaxed_in": "r²SCAN", "starting_structure": "a guess, made by putting other elements into another crystal's structure, and relaxing or resizing it with learned potentials", "slab": {"atoms": 24, "thickness_A": 16.1, "surface_cell": {"a": 4.95, "b": 4.95, "gamma": 120.0}}}, "values": {"mean_surface_energy_J_per_m2": 1.7, "work_function_eV": [4.05, 4.47], "mean_tensile_surface_stress_averaged_over_directions_N_per_m": 1.2, "outer_atoms_move_out_from_slab_middle_A": [{"Y": -0.07, "Ni": -0.05, "Cu": 0.03}, {"Cu": -0.06}]}, "ground_state": {"method": "r²SCAN", "program": "dft", "energy_above_hull_meV_per_atom": 0, "magnetic_order": "none"}, "run_times": {"this_property": ["The learned potential PET-OMat, first guess at the structure, which DFT may not use (6 atoms): 8 s on 4 vCPUs (AMD EPYC).", "The learned potential PET-OMat, screening and relaxations of candidate slabs, 3 runs (at most 112 atoms): from 44 s (1 face) to 3.7 min (12 faces) on 16 vCPUs, summing to 5.3 min.", "r²SCAN relaxation in a fixed cell, 4 runs (cell with vacuum): from 19 s (24 atoms, 64 k-points, 4 steps) to 2.5 min (60 atoms, 24 k-points, 4 steps) on 16 vCPUs (AMD EPYC), summing to 4.2 min.", "r²SCAN single point, 5 runs: from 22 s (24 atoms, 121 k-points, cell with vacuum) to 3.7 min (60 atoms, 54 k-points, cell with vacuum) on 16 vCPUs (AMD EPYC), summing to 7.1 min.", "r²SCAN single point, 3 runs (6 atoms): from 19 s (2,057 k-points) to 1.9 min (2,783 k-points) on 4 vCPUs (AMD EPYC), summing to 3.8 min.", "Together these used 4.7 vCPU-hours.", "These runs were for 4 cuts of its faces together."]}}